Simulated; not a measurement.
{"formula": "Sr4GeN4", "space_group": "C2/c", "property": "infrared spectrum", "method": {"name": "r²SCAN, from the harmonic vibrations at Γ and the Born charges", "program": "dft", "known_error": "In our tests of r²SCAN on 200 measured infrared and Raman lines of 41 crystals, half of the frequencies were within 1.6% and nine in ten within 7%, soft ones worst, but no intensity was compared with a measurement."}, "notes": ["By symmetry, the optical modes are 13Ag + 14Bg, seen in Raman spectra alone; and 12Au + 12Bu, seen in infrared spectra alone.", "Only a few kinds of bond are examined in naming a mode's motion, so it may also stretch others.", "The lines are at their harmonic, transverse frequencies. Stability away from Γ wasn't calculated. Intensities are areas, averaged over directions and for a mole of the formula as it's written. A relative one has the largest as 100, and is null where symmetry forbids the line. Brackets give the direction of the field that is absorbed. Only the main shares of the kinetic energy are given.", "The remaining notes are on the crystal's structure and ground state.", "The gap in r²SCAN is typically 20 to 30% too narrow, by our tests."], "caution": "Some of these results are doubtful; see the notes after them.", "values": {"infrared_active_lines": 24, "strongest_line_cm-1": 403, "its_intensity_km_per_mol": 1410, "total_intensity_km_per_mol": 8570, "highest_polar_longitudinal_frequency_cm-1": 655, "lines": [{"frequency_cm-1": 60, "symmetry": "Bg", "relative_intensity": null, "raman_active": true, "kinetic_energy": "Sr 77%, N 20%"}, {"frequency_cm-1": 82, "symmetry": "Bu (⊥ b)", "relative_intensity": 1, "raman_active": false, "kinetic_energy": "Sr 98%"}, {"frequency_cm-1": 87, "symmetry": "Bg", "relative_intensity": null, "raman_active": true, "kinetic_energy": "Sr 89%"}, {"frequency_cm-1": 92, "symmetry": "Ag", "relative_intensity": null, "raman_active": true, "kinetic_energy": "Sr 99%"}, {"frequency_cm-1": 93, "symmetry": "Au (∥ b)", "relative_intensity": 0, "raman_active": false, "kinetic_energy": "Sr 98%"}, {"frequency_cm-1": 104, "symmetry": "Au (∥ b)", "relative_intensity": 1, "raman_active": false, "kinetic_energy": "Sr 94%"}, {"frequency_cm-1": 108, "symmetry": "Bg", "relative_intensity": null, "raman_active": true, "kinetic_energy": "Sr 93%"}, {"frequency_cm-1": 111, "symmetry": "Ag", "relative_intensity": null, "raman_active": true, "kinetic_energy": "Sr 93%"}, {"frequency_cm-1": 117, "symmetry": "Bu (⊥ b)", "relative_intensity": 2, "raman_active": false, "kinetic_energy": "Sr 93%"}, {"frequency_cm-1": 127, "symmetry": "Bu (⊥ b)", "relative_intensity": 12, "raman_active": false, "kinetic_energy": "Sr 81%"}, {"frequency_cm-1": 128, "symmetry": "Ag", "relative_intensity": null, "raman_active": true, "kinetic_energy": "Sr 61%, Ge 28%"}, {"frequency_cm-1": 130, "symmetry": "Bg", "relative_intensity": null, "raman_active": true, "kinetic_energy": "Sr 90%"}, {"frequency_cm-1": 137, "symmetry": "Au (∥ b)", "relative_intensity": 9, "raman_active": false, "kinetic_energy": "Sr 94%"}, {"frequency_cm-1": 144, "symmetry": "Bg", "relative_intensity": null, "raman_active": true, "kinetic_energy": "Sr 77%"}, {"frequency_cm-1": 147, "symmetry": "Bu (⊥ b)", "relative_intensity": 4, "raman_active": false, "kinetic_energy": "Sr 86%"}, {"frequency_cm-1": 154, "symmetry": "Ag", "relative_intensity": null, "raman_active": true, "kinetic_energy": "Sr 97%"}, {"frequency_cm-1": 160, "symmetry": "Bg", "relative_intensity": null, "raman_active": true, "kinetic_energy": "N 50%, Ge 39%", "motion": "shifts GeN₄ groups"}, {"frequency_cm-1": 162, "symmetry": "Au (∥ b)", "relative_intensity": 15, "raman_active": false, "kinetic_energy": "Sr 68%, Ge 23%"}, {"frequency_cm-1": 166, "symmetry": "Ag", "relative_intensity": null, "raman_active": true, "kinetic_energy": "Sr 95%"}, {"frequency_cm-1": 171, "symmetry": "Bu (⊥ b)", "relative_intensity": 25, "raman_active": false, "kinetic_energy": "N 56%, Sr 22%, Ge 22%"}, {"frequency_cm-1": 178, "symmetry": "Au (∥ b)", "relative_intensity": 2, "raman_active": false, "kinetic_energy": "Sr 89%"}, {"frequency_cm-1": 181, "symmetry": "Bg", "relative_intensity": null, "raman_active": true, "kinetic_energy": "Sr 76%, Ge 17%"}, {"frequency_cm-1": 185, "symmetry": "Ag", "relative_intensity": null, "raman_active": true, "kinetic_energy": "Sr 61%, Ge 26%"}, {"frequency_cm-1": 204, "symmetry": "Au (∥ b)", "relative_intensity": 16, "raman_active": false, "kinetic_energy": "Sr 68%, Ge 21%"}, {"frequency_cm-1": 209, "symmetry": "Bu (⊥ b)", "relative_intensity": 43, "raman_active": false, "kinetic_energy": "Sr 47%, N 28%, Ge 25%"}, {"frequency_cm-1": 210, "symmetry": "Ag", "relative_intensity": null, "raman_active": true, "kinetic_energy": "Sr 74%, N 17%"}, {"frequency_cm-1": 216, "symmetry": "Bg", "relative_intensity": null, "raman_active": true, "kinetic_energy": "Ge 49%, Sr 26%, N 25%", "motion": "shifts GeN₄ groups"}, {"frequency_cm-1": 232, "symmetry": "Bg", "relative_intensity": null, "raman_active": true, "kinetic_energy": "Sr 49%, N 34%, Ge 16%"}, {"frequency_cm-1": 243, "symmetry": "Bu (⊥ b)", "relative_intensity": 5, "raman_active": false, "kinetic_energy": "N 56%, Ge 27%, Sr 17%"}, {"frequency_cm-1": 263, "symmetry": "Ag", "relative_intensity": null, "raman_active": true, "kinetic_energy": "N 89%", "motion": "turns GeN₄ groups"}, {"frequency_cm-1": 281, "symmetry": "Au (∥ b)", "relative_intensity": 2, "raman_active": false, "kinetic_energy": "N 93%", "motion": "turns GeN₄ groups"}, {"frequency_cm-1": 282, "symmetry": "Bg", "relative_intensity": null, "raman_active": true, "kinetic_energy": "N 82%", "motion": "turns GeN₄ groups"}, {"frequency_cm-1": 290, "symmetry": "Bu (⊥ b)", "relative_intensity": 1, "raman_active": false, "kinetic_energy": "N 83%", "motion": "turns GeN₄ groups"}, {"frequency_cm-1": 316, "symmetry": "Ag", "relative_intensity": null, "raman_active": true, "kinetic_energy": "N 84%", "motion": "bends GeN₄ groups"}, {"frequency_cm-1": 332, "symmetry": "Au (∥ b)", "relative_intensity": 49, "raman_active": false, "kinetic_energy": "N 75%, Ge 23%", "motion": "bends GeN₄ groups"}, {"frequency_cm-1": 364, "symmetry": "Bu (⊥ b)", "relative_intensity": 84, "raman_active": false, "kinetic_energy": "N 70%, Ge 29%", "motion": "bends GeN₄ groups"}, {"frequency_cm-1": 379, "symmetry": "Ag", "relative_intensity": null, "raman_active": true, "kinetic_energy": "N 91%", "motion": "bends GeN₄ groups"}, {"frequency_cm-1": 401, "symmetry": "Au (∥ b)", "relative_intensity": 1, "raman_active": false, "kinetic_energy": "N 97%", "motion": "bends GeN₄ groups"}, {"frequency_cm-1": 403, "symmetry": "Bu (⊥ b)", "relative_intensity": 100, "raman_active": false, "kinetic_energy": "N 81%, Ge 17%", "motion": "bends GeN₄ groups"}, {"frequency_cm-1": 404, "symmetry": "Bg", "relative_intensity": null, "raman_active": true, "kinetic_energy": "N 82%, Ge 17%", "motion": "bends GeN₄ groups"}, {"frequency_cm-1": 420, "symmetry": "Ag", "relative_intensity": null, "raman_active": true, "kinetic_energy": "N 92%", "motion": "bends GeN₄ groups"}, {"frequency_cm-1": 449, "symmetry": "Au (∥ b)", "relative_intensity": 41, "raman_active": false, "kinetic_energy": "N 94%", "motion": "bends GeN₄ groups"}, {"frequency_cm-1": 453, "symmetry": "Bg", "relative_intensity": null, "raman_active": true, "kinetic_energy": "N 89%", "motion": "bends GeN₄ groups"}, {"frequency_cm-1": 535, "symmetry": "Bu (⊥ b)", "relative_intensity": 57, "raman_active": false, "kinetic_energy": "N 91%", "motion": "stretches Ge–N antisymmetrically"}, {"frequency_cm-1": 545, "symmetry": "Au (∥ b)", "relative_intensity": 68, "raman_active": false, "kinetic_energy": "N 92%", "motion": "stretches Ge–N antisymmetrically"}, {"frequency_cm-1": 547, "symmetry": "Bu (⊥ b)", "relative_intensity": 66, "raman_active": false, "kinetic_energy": "N 91%", "motion": "stretches Ge–N antisymmetrically"}, {"frequency_cm-1": 547, "symmetry": "Bg", "relative_intensity": null, "raman_active": true, "kinetic_energy": "N 92%", "motion": "stretches Ge–N antisymmetrically"}, {"frequency_cm-1": 552, "symmetry": "Ag", "relative_intensity": null, "raman_active": true, "kinetic_energy": "N 92%", "motion": "stretches Ge–N antisymmetrically"}, {"frequency_cm-1": 601, "symmetry": "Bg", "relative_intensity": null, "raman_active": true, "kinetic_energy": "N 91%", "motion": "stretches Ge–N antisymmetrically"}, {"frequency_cm-1": 642, "symmetry": "Ag", "relative_intensity": null, "raman_active": true, "kinetic_energy": "N 100%", "motion": "stretches Ge–N symmetrically"}, {"frequency_cm-1": 645, "symmetry": "Au (∥ b)", "relative_intensity": 4, "raman_active": false, "kinetic_energy": "N 99%", "motion": "stretches Ge–N symmetrically"}]}, "structure": {"cell": {"a": 6.715, "b": 11.905, "c": 8.501, "beta": 105.75}, "sites": [["Sr", "8f", 0.1488, 0.1128, 0.4424], ["Sr", "8f", 0.2348, 0.3538, 0.1332], ["Ge", "4e", 0, 0.6247, 0.25], ["N", "8f", 0.0474, 0.27, 0.5921], ["N", "8f", 0.2461, 0.4602, 0.8397]], "relaxed_in": "r²SCAN", "starting_structure": "a calculated one from the Materials Project"}, "ground_state": {"method": "r²SCAN", "program": "dft", "energy_above_hull_meV_per_atom": 24, "magnetic_order": "none"}, "notes_on_the_results": {"notes": ["The second strongest line, at 364 cm⁻¹, is 84% as strong as the strongest, so a small error could make them change places.", "The Born charges, as means over directions and each element's atoms, are 2.27 for Sr, 2.75 for Ge and −2.96 for N. A line's dipole needn't follow from the mean Born charges, since their principal values run from 1.73 to 2.73 for Sr and from −3.77 to −2.47 for N.", "The remaining notes are on the crystal's structure and ground state.", "The crystal lies 24 meV per atom above another structure of this formula, one from OQMD in space group P2_1/c."]}, "run_times": {"this_property": ["r²SCAN DFPT Γ-point phonons, permittivity and Born charges with their ground state (18 atoms, 48 k-points, further k-points of its own for the field's response): 2.0 min on 16 vCPUs (Intel Xeon)."]}}